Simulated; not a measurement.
{"formula": "Ca2Ir2Si2B", "space_group": "C2/m", "property": "Mössbauer parameters", "of": {"nucleus": "193Ir"}, "method": {"name": "r²SCAN", "program": "dft", "known_error": "These runs use's own PAW data, which differ from the ground state's."}, "notes": ["Spin–orbit coupling is left out, which can move the gradients at and beside Ir. In our tests it moved some heavy elements' by next to nothing, and Bi's in Bi₂Se₃ by over half.", "Where the asymmetry is near 1, the signs and Vzz's axis say little."], "values": {"sites": {"Ir": {"isomer_shift_mm_per_s": 0.99, "quadrupole_splitting_mm_per_s": 1.1, "Vzz_1e21_V_per_m2": 6.29, "asymmetry": 0.95, "Vzz_axis": "along c"}}}, "structure": {"cell": {"a": 10.811, "b": 4.167, "c": 7.121, "beta": 129.41}, "sites": [["Ca", "4i", 0.4308, 0, 0.1657], ["Ir", "4i", 0.2092, 0, 0.3181], ["Si", "4i", 0.1512, 0, 0.5915], ["B", "2a", 0, 0, 0]], "relaxed_in": "r²SCAN", "starting_structure": "a calculated one from the Alexandria database"}, "ground_state": {"method": "r²SCAN", "program": "dft", "energy_above_hull_meV_per_atom": 0, "magnetic_order": "none"}, "notes_on_the_results": {"notes": ["The parameters are for atoms at rest. Velocities are for the γ ray of 73 keV. The splitting has the sign of eQVzz, for the ground level's tabulated quadrupole moment Q of +751 mb (Stone, IAEA, INDC(NDS)-0833, 2021).", "By Löwdin's projections in the DFT code, Ir's d orbitals hold 7.99 electrons, and dxy + dx²−y² − (dxz + dyz)/2 − dz² is +0.02, with z along the axis of Vzz. These counts move charge from anions to cations, so they compare only between sites with like neighbours, and to about 0.03 electron. A positive imbalance makes Vzz more positive, but uneven p orbitals, which aren't counted, often outweigh it.", "The isomer shift is against Ir metal, from the density at the nucleus by a straight line that is fitted to the measured shifts of 7 sites. So few sites make the known error itself unsure, and five of them are complex ions, which we calculated in salts of our own choice."]}, "run_times": {"this_property": ["r²SCAN single point with electric field gradients (7 atoms, 3,200 k-points): 2.8 min on 4 vCPUs (Intel Xeon).", "r²SCAN single point with electric field gradients on a coarser k-mesh as a check (7 atoms, 1,512 k-points): 48 s on 4 vCPUs (Intel Xeon).", "r²SCAN single point (7 atoms, 720 k-points): 10 s on 16 vCPUs (AMD EPYC).", "Together these used 17 vCPU-minutes."]}}